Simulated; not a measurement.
{"formula": "Sr3Pt3Ga8", "space_group": "C2/m", "property": "electric field gradients and quadrupole couplings", "method": {"name": "r²SCAN", "program": "dft", "known_error": "These runs use's own PAW data, which differ from the ground state's."}, "notes": ["The gradients are for atoms at rest. Vzz is the tensor's principal value of largest size. A coupling is the size of eQVzz/h, for the isotope's tabulated quadrupole moment Q (Stone, IAEA, INDC(NDS)-0833, 2021). A site's number counts its element's sites in the structure's order.", "Spin–orbit coupling is left out, which can move the gradients at and beside Pt. In our tests it moved some heavy elements' by next to nothing, and Bi's in Bi₂Se₃ by over half."], "caution": "Some of these results are doubtful; see the notes after them.", "structure": {"cell": {"a": 16.089, "b": 4.477, "c": 9.126, "beta": 123.04}, "sites": [["Sr", "2a", 0, 0, 0], ["Sr", "4i", 0.2899, 0, 0.3031], ["Pt", "2c", 0, 0, 0.5], ["Pt", "4i", 0.3459, 0, -0.0009], ["Ga", "4i", 0.1335, 0, 0.4205], ["Ga", "4i", 0.1499, 0, 0.861], ["Ga", "4i", 0.3466, 0, 0.7172], ["Ga", "4i", 0.493, 0, 0.3204]], "relaxed_in": "r²SCAN", "starting_structure": "a calculated one from the Alexandria database"}, "values": {"sites": {"Sr1": {"Vzz_1e21_V_per_m2": 5.4, "asymmetry": 0.72, "isotope": "87Sr", "quadrupole_coupling_size_MHz": 39.9, "highest_NQR_line_MHz": 6.35}, "Sr2": {"Vzz_1e21_V_per_m2": -1.73, "asymmetry": 0.68, "isotope": "87Sr", "quadrupole_coupling_size_MHz": 12.8, "highest_NQR_line_MHz": 2.05}, "Pt1": {"Vzz_1e21_V_per_m2": -7.96, "asymmetry": 0.83, "Vzz_axis": "along a"}, "Pt2": {"Vzz_1e21_V_per_m2": -20.4, "asymmetry": 0.56, "Vzz_axis": "at 62° to its shortest bond (to Ga)"}, "Ga1": {"Vzz_1e21_V_per_m2": -7.18, "asymmetry": 0.36, "isotope": "69Ga", "quadrupole_coupling_size_MHz": 29.7, "highest_NQR_line_MHz": 15.2}, "Ga2": {"Vzz_1e21_V_per_m2": -5.73, "asymmetry": 0.85, "isotope": "69Ga", "quadrupole_coupling_size_MHz": 23.7, "highest_NQR_line_MHz": 13.2}, "Ga3": {"Vzz_1e21_V_per_m2": 6.41, "asymmetry": 0.61, "isotope": "69Ga", "quadrupole_coupling_size_MHz": 26.5, "highest_NQR_line_MHz": 14.1}, "Ga4": {"Vzz_1e21_V_per_m2": -4.82, "asymmetry": 0.81, "isotope": "69Ga", "quadrupole_coupling_size_MHz": 19.9, "highest_NQR_line_MHz": 11.0}}}, "ground_state": {"method": "r²SCAN", "program": "dft", "energy_above_hull_meV_per_atom": 86, "magnetic_order": "none"}, "notes_on_the_results": {"notes": ["By Löwdin's projections in the DFT code, Pt1's d orbitals hold 8.95 electrons, and dxy + dx²−y² − (dxz + dyz)/2 − dz² is +0.03, with z along the axis of Vzz; Pt2's d orbitals hold 9.01 electrons, and dxy + dx²−y² − (dxz + dyz)/2 − dz² is +0.03, with z along the axis of Vzz. These counts move charge from anions to cations, so they compare only between sites with like neighbours, and to about 0.03 electron. A positive imbalance makes Vzz more positive, but uneven p orbitals, which aren't counted, often outweigh it.", "The gradient at Pt1 and Pt2 is what is left of large parts that cancel.", "At Sr1, Sr2, Ga1, Ga2, Ga3 and Ga4, a coarser mesh of k-points may change the gradient by up to a quarter, or by 0.04 × 10²¹ V/m² where it is small.", "We haven't compared a gradient at Pt1 and Pt2 with measurement, so the known error doesn't cover it.", "Where the asymmetry is near 1, Vzz's sign and axis say little."]}, "run_times": {"this_property": ["r²SCAN single point with electric field gradients (14 atoms, 675 k-points): 47 s on 16 vCPUs (Intel Xeon).", "r²SCAN single point with electric field gradients on a coarser k-mesh as a check (14 atoms, 324 k-points): 1.7 min on 4 vCPUs (Intel Xeon).", "r²SCAN single point (14 atoms, 324 k-points): 18 s on 16 vCPUs (AMD EPYC).", "Together these used 24 vCPU-minutes."]}}